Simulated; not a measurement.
{"formula": "Tm3Cu4Sn4", "space_group": "C2/m", "property": "electric field gradients and quadrupole couplings", "method": {"name": "r²SCAN", "program": "our DFT code", "known_error": "In our tests on 74 crystals, 83 quadrupole couplings of various elements lay typically 10% from the measured ones, and within 25% four times in five, though small ones can be far off."}, "notes": ["The gradients are for atoms at rest. Vzz is the tensor's principal value of largest size. A coupling is the size of eQVzz/h, for the isotope's tabulated quadrupole moment Q (Stone, IAEA, INDC(NDS)-0833, 2021). A site's number counts its element's sites in the structure's order.", "Spin–orbit coupling is left out, which can move the gradients at and beside Sn. In our tests it moved some heavy elements' by next to nothing, and Bi's in Bi₂Se₃ by over half.", "In our tests on five metals of lanthanides with 4f in the core, each relaxed in both codes, our DFT code's and VASP's gradients at atoms other than the lanthanide and Pt differed by up to a quarter, and small ones and their asymmetries by more.", "Any hyperfine field from the 4f moments of Tm is left out.", "The remaining notes are on the crystal's structure and ground state.", "Tm is calculated as trivalent, with its 4f electrons held in the core, so their moment and levels are left out. Its PAW file is pslibrary's, regenerated with an added f projector that was set by agreement with VASP.", "r²SCAN puts grey tin, the reference for Sn, about 0.1 eV per atom too far below white tin, the metal (against the real difference in Mehl et al., arXiv:2010.07168). So a metal's formation energy can be about 0.1 eV too high for each Sn atom, as our fit to measured intermetallics also finds, with a wide scatter. That changes its energy above the hull only where elemental Sn is a competing phase.", "The ground state's values with spin–orbit coupling are our DFT code's without it, plus the changes that VASP finds in r²SCAN, since our DFT code can't add it with our PAW files that hold 4f electrons in the core."], "caution": "Some of these results are doubtful; see the notes after them.", "values": {"sites": {"Tm1": {"Vzz_1e21_V_per_m2": null}, "Tm2": {"Vzz_1e21_V_per_m2": null}, "Cu1": {"Vzz_1e21_V_per_m2": -1.27, "asymmetry": 0.5, "Vzz_axis": "at 70° to its shortest bond (to Sn)", "isotope": "63Cu", "quadrupole_coupling_size_MHz": 6.75, "highest_NQR_line_MHz": 3.51}, "Cu2": {"Vzz_1e21_V_per_m2": -1.38, "asymmetry": 0.59, "Vzz_axis": "towards a neighbouring Cu", "isotope": "63Cu", "quadrupole_coupling_size_MHz": 7.35, "highest_NQR_line_MHz": 3.88}, "Sn1": {"Vzz_1e21_V_per_m2": 11.4, "asymmetry": 0.52}, "Sn2": {"Vzz_1e21_V_per_m2": 11.8, "asymmetry": 0.33}}}, "structure": {"cell": {"a": 15.948, "b": 4.382, "c": 6.902, "beta": 114.68}, "sites": [["Tm", "2a", 0, 0, 0], ["Tm", "4i", 0.1301, 0, 0.6478], ["Cu", "4i", 0.3129, 0, 0.6174], ["Cu", "4i", 0.344, 0, 0.0217], ["Sn", "4i", 0.2177, 0, 0.1962], ["Sn", "4i", 0.4877, 0, 0.6911]], "relaxed_in": "r²SCAN", "starting_structure": "a calculated one from the Materials Project"}, "ground_state": {"method": "r²SCAN", "program": "our DFT code", "energy_above_hull_meV_per_atom": 25, "magnetic_order_without_4f_moments": "none"}, "notes_on_the_results": {"notes": ["In 10²¹ V/m², Vzz comes out as −8.0 (asymmetry 0.36) at Tm1 and +4.65 (asymmetry 0.47) at Tm2. That isn't given as a value, since the 4f electrons are frozen as a round shell, which leaves out their own gradient.", "By Löwdin's projections, Cu1's d orbitals hold 9.75 electrons, and dxy + dx²−y² − (dxz + dyz)/2 − dz² is +0.01, with z along the axis of Vzz; Cu2's d orbitals hold 9.74 electrons, and dxy + dx²−y² − (dxz + dyz)/2 − dz² is 0.00, with z along the axis of Vzz. These counts move charge from anions to cations, so they compare only between sites with like neighbours, and to about 0.03 electron. A positive imbalance makes Vzz more positive, but uneven p orbitals, which aren't counted, often outweigh it.", "At Sn1 and Sn2, a coarser mesh of k-points may change the gradient by up to a quarter, or by 0.04 × 10²¹ V/m² where it is small."]}, "run_times": {"this_property": ["Our DFT code, r²SCAN single point with electric field gradients, 2 runs (11 atoms): 19 s (432 k-points) and 40 s (972 k-points) on 16 vCPUs (AMD EPYC).", "Our DFT code, r²SCAN single point (11 atoms, 432 k-points): 31 s on 16 vCPUs (AMD EPYC).", "Together these used 24 vCPU-minutes."]}}